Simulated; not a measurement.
{"formula": "La2MgPd4Zn3", "space_group": "P-4m2", "property": "orbital make-up of the electronic states", "method": {"name": "r²SCAN, with Löwdin's projections of the states", "program": "our DFT code", "known_error": "In our tests on 61 crystals, our DFT code and VASP agreed within 0.05 eV on a centre and 1 point on a share nine times in ten, but another choice of orbitals often changes a share by 10 to 60% of itself, and typically moves a centre by 0.1 eV, or by 0.3 for an early metal's d and 0.7 for a metal's p."}, "notes": ["Our DFT code projects the states on free atoms' orbitals, made orthogonal by Löwdin's method, and our own script averages over energy, so counts and shares are approximate.", "A shell's centre is the mean energy of the middle 80% of its filled states, over all its element's atoms, and its marks are the means around their 10% and 90% points. Its count includes its share of the bonds, so a formally empty shell has one too.", "In our tests against measurement (in arXiv:1505.05245 and arXiv:2007.11150), r²SCAN put the d states of Zn and Cd 1.6 to 3.2 eV too high.", "Energies are from the Fermi level, and states are counted down to −12 eV, or −17 for La 5d and Zn 3d. A shell may have gaps between its marks, so its centre is a mean and needn't be a level. Weight in a distant band can pull a mark far out, and the centre too.", "Densities of states are of both spins, and are converged to about 5%, except beside narrow peaks and in dips. Those at the Fermi level are averaged over about 0.1 eV, so beside a steep edge they take in its tail.", "The d shell of La is wide enough to take in part of the neighbours' states, so its weight in the filled states and at the Fermi level can be too high.", "The f shell of La is empty in the free atom, so its count is mixed in from other states, and its weight in the filled states and at the Fermi level depends much on the projection."], "caution": "Some of these results are doubtful; see the notes after them.", "structure": {"cell": {"a": 4.227, "c": 11.037}, "sites": [["La", "2g", 0, 0.5, 0.2613], ["Mg", "1a", 0, 0, 0], ["Pd", "1c", 0.5, 0.5, 0.5], ["Pd", "1d", 0, 0, 0.5], ["Pd", "2g", 0, 0.5, 0.8557], ["Zn", "1b", 0.5, 0.5, 0], ["Zn", "2g", 0, 0.5, 0.6254]], "relaxed_in": "r²SCAN", "starting_structure": "a calculated one from the Alexandria database"}, "values": {"filled_shells": {"La 5d": {"electrons_per_atom": 2.2, "centre_eV": -2.4, "lower_mark_eV": -5.4, "upper_mark_eV": -0.2}, "La 4f": {"electrons_per_atom": 0.2, "centre_eV": -1.98, "lower_mark_eV": -4.5, "upper_mark_eV": -0.2}, "Pd 4d": {"electrons_per_atom": 9.5, "centre_eV": -3.27, "lower_mark_eV": -4.6, "upper_mark_eV": -2.3}, "Zn 3d": {"electrons_per_atom": 10.0, "centre_eV": -7.35, "lower_mark_eV": -7.5, "upper_mark_eV": -7.1}}, "states_at_the_fermi_level_per_eV_per_atom": 0.45, "mean_states_per_eV_per_atom_in_ranges_from_the_fermi_level": {"−1.5 to 0 eV": 0.37, "−0.3 to 0 eV": 0.47, "0 to 0.3 eV": 0.52, "0 to 1.5 eV": 0.72}, "shares_at_the_fermi_level_percent": {"La 5d": 41, "Pd 4d": 13, "La 4f": 4, "Zn 3d": 1, "the rest": 42}, "states_at_the_fermi_level_per_eV_per_atom_of_its_element": {"La 5d": 0.9, "La 4f": 0.096, "Pd 4d": 0.14, "Zn 3d": 0.008}}, "ground_state": {"method": "r²SCAN", "program": "our DFT code", "energy_above_hull_meV_per_atom": 42, "magnetic_order": "none"}, "notes_on_the_results": {"notes": ["Within 1.5 eV of the Fermi level the density of states, per eV and atom and averaged over about 0.1 eV, is highest (0.89) at +0.85 eV. Within 1.5 eV of the Fermi level it is lowest (0.23) at −0.75 eV.", "The rest of the states lies in shells that aren't named, such as most elements' outer s, or in no orbital, as between the atoms. At the Fermi level it is so large that the named shells are a poor description. Most metals' empty p shells aren't projected on, so their neighbours' counts and shares take in part of that weight."]}, "run_times": {"this_property": ["Our DFT code, r²SCAN single point with density of states (10 atoms, 324 k-points, 1,536-point k-mesh for the density of states): 41 s on 16 vCPUs (AMD EPYC)."]}}